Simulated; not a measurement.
{"conductor": "Pt2Si (space group I4/mmm)", "space_group": "I4/mmm (139)", "shape": "a free-standing (101) film with both faces ending in Pt that, as cut, lies 0.82 Å above the next layer, of Si", "atoms_in_the_bare_cut's_repeat": "Pt10Si5", "nominal_thickness_nm_at_r²SCAN's_lattice": 1.65, "series": ["The (101) films of Pt2Si (space group I4/mmm) with both faces ending in Pt that, as cut, lies 0.82 Å above the next layer, of Si", "Conductors' bare films of about 1.8 nm in thickness"], "about": "The ballistic conductance counts the channels that are open along the current, with the atoms at rest. It's the most that this perfect periodic structure could pass, with ideal contacts, and isn't a resistivity: a real line conducts far less once it's longer than a mean free path, and roughness can scatter its surface's states most.", "method": "Plane-wave PAW DFT in VASP, in r²SCAN, PBEsol, RPBE and PBEsol+SOC, at 450 eV, with the datasets Si and Pt, about 15 Å of vacuum and no dipole correction. The structure is r²SCAN's, and in PBEsol and RPBE it's scaled evenly to that method's own bulk volume, without being relaxed again. PBEsol+SOC adds spin–orbit coupling to PBEsol's converged potential, without further self-consistency. The self-consistent run, which gives the work function, has a Gaussian smearing of 0.06 eV, and k-points that span 60 Å or more. In its fixed potential we took the bands and their slopes at 168 k-points in r²SCAN. Our own script then continued each level linearly across its cell of that mesh, found the chemical potential at 300 K, and averaged the number of open channels over the electrons' energies. The bulk's values are calculated likewise, along the same direction. The nominal thickness is that of a layer that holds the conductor's atoms at the bulk's mean volume for an atom. The excess energy is at 0 K, over as much of the bulk crystal as its atoms make. 1 fΩ m² is 10⁻¹⁵ Ω m², and one quantum is 77.5 µS.", "structure_found_by": "It's a flat cut through the crystal. It keeps r²SCAN's bulk lattice along its plane, in the shortest repeat. PBEsol relaxed all its atoms, both as cut and from a shaken start with no symmetry. The shaken one ended no lower, to within 6 meV, so r²SCAN then relaxed the other. Longer repeats and other packings weren't searched, so it needn't be the lowest form, and a real film might reconstruct or break up. r²SCAN's relaxation has 0.1 eV of smearing, and k-points that span 40 Å or more. With those it also tried a start with parallel moments and one with mixed signs. No moment of 0.1 μB stayed that lowers the cell by 3 meV, so the final runs start with no spin.", "tests": "Our sums gave free electrons' exact conductance within 1% in one, two and three dimensions, but they can miscount at a node or a small gap, usually upwards, unless the mesh there is very fine. Several metals' bulk conductances are within about 1% of those that a second code, our DFT code, gave by another method, and CoSi's and CuAl2's within 3%. A finer mesh moved most tested bulks' by at most about 1%. In seven films, of Cu, Ru, Mo, NiAl, MoP, CoSi and NbAs, a cutoff of 600 eV, 5 Å more vacuum, denser k-points or a finer mesh for the bands moved r²SCAN's conductance by at most 1.1%, its excess energy by 0.4% and its work function by 0.03 eV (0.7%). ", "lab_check": "The conductance hasn't been checked against measurements. The work functions missed our check, on 24 clean faces of ten elements, in films of 1.5 nm or more, against Derry, Kern and Worth's recommended values (as arXiv:1902.07811 quotes them). On average r²SCAN's were 0.28 eV (5.9%) off, PBEsol's 0.20 eV (4.2%) and RPBE's 0.41 eV (8.7%), mostly too low, where our mark was 5%. Their changes between faces were 38 to 43% off, against a mark of 35%, though about 89% had the right sign.", "results": {"r²SCAN": {"ballistic_conductance_along": {"[010]": {"in_quanta_of_2e2_over_h_per_nm_of_width": 9.89, "per_area_of_the_cross_section_per_fOhm_m2": 0.466, "the_bulk's_per_fOhm_m2": 0.497, "over_the_bulk's": 0.937, "quanta_with_the_chemical_potential_shifted_by_eV": {"-0.2": 9.8, "-0.1": 9.81, "+0.1": 9.45, "+0.2": 9.45}, "conductivity_over_the_bulk's_if_all_states_had_one_lifetime": 0.727}, "[1-1-1]": {"in_quanta_of_2e2_over_h_per_nm_of_width": 11.4, "per_area_of_the_cross_section_per_fOhm_m2": 0.536, "the_bulk's_per_fOhm_m2": 0.804, "over_the_bulk's": 0.667, "quanta_with_the_chemical_potential_shifted_by_eV": {"-0.2": 10.8, "-0.1": 10.9, "+0.1": 10.8, "+0.2": 10.2}, "conductivity_over_the_bulk's_if_all_states_had_one_lifetime": 0.494}}, "density_of_states_at_the_chemical_potential_per_eV_and_atom_of_the_conductor": 0.277, "the_bulk's_density_of_states": 0.236, "work_function_eV": 4.99, "excess_energy_eV_per_atom": 0.165, "excess_energy_per_nominal_surface_J_m2": 1.41}, "PBEsol": {"lengths_scaled_by": 0.9962, "ballistic_conductance_along": {"[010]": {"in_quanta_of_2e2_over_h_per_nm_of_width": 9.86, "per_area_of_the_cross_section_per_fOhm_m2": 0.466, "the_bulk's_per_fOhm_m2": 0.5, "over_the_bulk's": 0.933, "quanta_with_the_chemical_potential_shifted_by_eV": {"-0.2": 9.78, "-0.1": 9.71, "+0.1": 9.44, "+0.2": 9.51}, "conductivity_over_the_bulk's_if_all_states_had_one_lifetime": 0.719}, "[1-1-1]": {"in_quanta_of_2e2_over_h_per_nm_of_width": 11.4, "per_area_of_the_cross_section_per_fOhm_m2": 0.538, "the_bulk's_per_fOhm_m2": 0.813, "over_the_bulk's": 0.662, "quanta_with_the_chemical_potential_shifted_by_eV": {"-0.2": 10.8, "-0.1": 10.8, "+0.1": 10.8, "+0.2": 10.3}, "conductivity_over_the_bulk's_if_all_states_had_one_lifetime": 0.486}}, "density_of_states_at_the_chemical_potential_per_eV_and_atom_of_the_conductor": 0.295, "the_bulk's_density_of_states": 0.248, "work_function_eV": 5.04, "excess_energy_eV_per_atom": 0.178, "excess_energy_per_nominal_surface_J_m2": 1.52}, "RPBE": {"lengths_scaled_by": 1.0118, "ballistic_conductance_along": {"[010]": {"in_quanta_of_2e2_over_h_per_nm_of_width": 9.83, "per_area_of_the_cross_section_per_fOhm_m2": 0.457, "the_bulk's_per_fOhm_m2": 0.489, "over_the_bulk's": 0.936, "quanta_with_the_chemical_potential_shifted_by_eV": {"-0.2": 9.8, "-0.1": 9.87, "+0.1": 9.42, "+0.2": 9.82}, "conductivity_over_the_bulk's_if_all_states_had_one_lifetime": 0.729}, "[1-1-1]": {"in_quanta_of_2e2_over_h_per_nm_of_width": 11.3, "per_area_of_the_cross_section_per_fOhm_m2": 0.526, "the_bulk's_per_fOhm_m2": 0.784, "over_the_bulk's": 0.67, "quanta_with_the_chemical_potential_shifted_by_eV": {"-0.2": 10.6, "-0.1": 10.9, "+0.1": 10.7, "+0.2": 10.5}, "conductivity_over_the_bulk's_if_all_states_had_one_lifetime": 0.505}}, "density_of_states_at_the_chemical_potential_per_eV_and_atom_of_the_conductor": 0.297, "the_bulk's_density_of_states": 0.258, "work_function_eV": 4.84, "excess_energy_eV_per_atom": 0.127, "excess_energy_per_nominal_surface_J_m2": 1.05}, "PBEsol+SOC": {"lengths_scaled_by": 0.9962, "ballistic_conductance_along": {"[010]": {"in_quanta_of_2e2_over_h_per_nm_of_width": 9.55, "per_area_of_the_cross_section_per_fOhm_m2": 0.451, "the_bulk's_per_fOhm_m2": 0.48, "over_the_bulk's": 0.939, "quanta_with_the_chemical_potential_shifted_by_eV": {"-0.2": 9.19, "-0.1": 9.49, "+0.1": 9.24, "+0.2": 9.27}, "conductivity_over_the_bulk's_if_all_states_had_one_lifetime": 0.707}, "[1-1-1]": {"in_quanta_of_2e2_over_h_per_nm_of_width": 11.0, "per_area_of_the_cross_section_per_fOhm_m2": 0.518, "the_bulk's_per_fOhm_m2": 0.757, "over_the_bulk's": 0.684, "quanta_with_the_chemical_potential_shifted_by_eV": {"-0.2": 9.8, "-0.1": 10.5, "+0.1": 10.4, "+0.2": 10.1}, "conductivity_over_the_bulk's_if_all_states_had_one_lifetime": 0.495}}, "density_of_states_at_the_chemical_potential_per_eV_and_atom_of_the_conductor": 0.321, "the_bulk's_density_of_states": 0.263}}, "agreement_on_the_conductance_per_area": {"[010]": {"range_across_methods_as_percent_of_their_mean": 3, "it_is": "below the bulk's in every method"}, "[1-1-1]": {"range_across_methods_as_percent_of_their_mean": 4, "it_is": "below the bulk's in every method"}}, "inside_the_film": {"about": "In r²SCAN. The shares of the conductance along [010] weigh each state by its projections on the atoms' spheres, which favour d orbitals.", "layers": 15, "spacings_of_the_top_layers_in_the_bulk_and_here_A": [[0.823, 0.522], [0.823, 0.92], [1.645, 1.596]], "percent_of_the_conductance_by_layer_from_the_top": [["Pt", 9.9], ["Si", 2.0], ["Pt", 8.9], ["Pt", 8.7], ["Si", 1.5], ["Pt", 8.9], ["Pt", 9.2], ["Si", 1.8], ["Pt", 9.2], ["Pt", 8.9], ["Si", 1.5], ["Pt", 8.7], ["Pt", 8.9], ["Si", 2.0], ["Pt", 9.9]]}, "structure_in_r²SCAN": {"repeat_A": [[3.9467, 0.0, 0.0], [1.9734, 3.5747, 0.0]], "currents'_directions": {"[010]": [1.0, 0.0, 0.0], "[1-1-1]": [0.483, 0.875, 0.0]}, "atoms_A": [["Pt", 3.947, 4.15, 7.736], ["Si", 3.947, 1.785, 8.258], ["Pt", 5.92, 2.952, 9.178], ["Pt", 3.947, 1.753, 10.774], ["Si", 5.92, 2.974, 11.612], ["Pt", 3.947, 4.199, 12.425], ["Pt", 5.92, 3.108, 14.073], ["Si", 3.947, 4.357, 14.9], ["Pt", 3.947, 2.032, 15.727], ["Pt", 3.947, 4.516, 17.375], ["Si", 3.947, 2.166, 18.188], ["Pt", 5.92, 3.387, 19.026], ["Pt", 3.947, 2.188, 20.622], ["Si", 5.92, 3.355, 21.542], ["Pt", 1.973, 0.99, 22.064]]}, "run_times": ["r²SCAN relaxation of a bulk crystal, in VASP, 2 runs (3 atoms): 96 to 104 s each on 16 vCPUs (AMD EPYC, Intel Xeon).", "r²SCAN bands of a bulk crystal, in VASP (3 atoms): 668 s on 32 vCPUs (AMD EPYC).", "PBEsol relaxation of a bulk crystal, in VASP, 2 runs (3 atoms): 15 to 35 s each on 16 vCPUs (AMD EPYC).", "PBEsol bands of a bulk crystal, in VASP (3 atoms): 210 s on 32 vCPUs (AMD EPYC).", "RPBE relaxation of a bulk crystal, in VASP, 2 runs (3 atoms): 19 to 112 s each on 16 vCPUs (AMD EPYC, Intel Xeon).", "RPBE bands of a bulk crystal, in VASP (3 atoms): 232 s on 32 vCPUs (Intel Xeon).", "PBEsol bands with spin–orbit coupling of a bulk crystal, in VASP (3 atoms): 2,504 s on 32 vCPUs (AMD EPYC).", "PBEsol relaxation of a film, in VASP, 2 runs (15 atoms): 1,748 to 2,115 s each on 16 vCPUs (AMD EPYC, Intel Xeon).", "r²SCAN relaxation of a film, in VASP (15 atoms): 1,576 s on 16 vCPUs (AMD EPYC).", "r²SCAN single point of a film, in VASP, 2 runs (15 atoms): 1,118 to 1,127 s each on 16 vCPUs (AMD EPYC).", "r²SCAN bands of a film, in VASP (15 atoms): 2,813 s on 16 vCPUs (Intel Xeon).", "r²SCAN single point of a bulk crystal, in VASP (3 atoms): 372 s on 16 vCPUs (Intel Xeon).", "PBEsol bands of a film, in VASP (15 atoms): 1,138 s on 16 vCPUs (AMD EPYC).", "PBEsol single point of a bulk crystal, in VASP (3 atoms): 103 s on 16 vCPUs (AMD EPYC).", "RPBE bands of a film, in VASP (15 atoms): 918 s on 16 vCPUs (Intel Xeon).", "RPBE single point of a bulk crystal, in VASP (3 atoms): 187 s on 16 vCPUs (AMD EPYC).", "PBEsol bands with spin–orbit coupling of a film, in VASP (15 atoms): 2,914 s on 16 vCPUs (Intel Xeon)."]}